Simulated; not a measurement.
{"material": "amorphous Ge₂₂Se₆₃S₁₅", "family": "selector and phase-change alloys", "design": {"base": "Se", "second": "Ge", "second_percent": 22, "third": "S", "third_percent": 15, "fourth": null, "fourth_percent": 0}, "nominal_atomic_percent": {"Ge": 22.0, "S": 15.0, "Se": 63.0}, "method": "One cell of this glass, which learned potentials quenched from the melt and DFT then relaxed. One cell's values scatter about the glass's. The melts were cooled under a load, which was chosen to bring six trial glasses near their measured densities. So fast a quench leaves more disorder than a real glass has, and the composition may really crystallise or unmix. VASP then calculated the cells in r²SCAN+rVV10 at one k-point, without spin. A cell counts as relaxed if no force is over 0.15 eV/Å. A learned potential proposes how the ions follow a strain or a field, and directions in which it slides are pinned. That can leave one cell's modulus a fifth too high. The moduli are Voigt's averages, an upper bound. Neighbours are counted within 0.4 Å of the sum of their covalent radii but not across four-membered rings, and their means are over the atoms. The mean bond length averages each kind of bond's median. The formation energy is from the elements' crystals and molecules, whose runs had their own cutoff and k-meshes, with no correction. The electrons' responses are plain r²SCAN's. The spectrum is of independent electrons on a finer mesh, with the empty bands raised by HSE06's shift. Tauc's line is fitted where α is 100,000 to 400,000 per cm. The index is at 1550 nm, from that spectrum alone. The index leaves out the defects' absorption, below the Tauc gap or under 0.25 eV in r²SCAN. A nearly gapless cell's index can be a fifth from the others'.", "check_against_measurements": {"summary": "Against measurements on chalcogenide films and glasses, this method's mean error, and its root-mean-square error in a change, were: density 3% low and 4% (32 cases, and 1 with no value); Young's modulus 14% low and 20% (32 cases); index 7% high and 11% (18 cases); dielectric constant κ 4% high and 24% (8 cases, and 2 with no value); Tauc gap 22% low and 29% (27 cases). Over amorphous materials of all sorts, they were 1% high and 2% for 50 bond lengths, and 1% high and 13% for 53 coordination numbers. Between like materials the Tauc gap did no better than predicting no change. There were too few cases to judge dielectric constant κ. No formation energy or thermal conductivity was compared.", "properties": {"density": {"bar": "met", "least_change_taken_as_resolved": "10%"}, "Young's modulus": {"bar": "missed, with an error in a change of 20%, against a bar of 13% and 44% for predicting no change", "least_change_taken_as_resolved": "22%"}, "refractive index": {"bar": "missed, with an error in a change of 11%, against a bar of 3.5% and 22% for predicting no change", "least_change_taken_as_resolved": "13%"}, "mean bond length": {"bar": "missed, with an error in a change of 2.7% among films, against a bar of 2% and 22% for predicting no change", "least_change_taken_as_resolved": "4%"}, "mean coordination number": {"bar": "missed, with an error in a change of 13% (15% among films), against a bar of 10% and 69% for predicting no change", "least_change_taken_as_resolved": "17%"}}, "failed": {"Tauc gap, between like materials": "an error in a change of 29%, against a bar of 9% and 24% for predicting no change"}}, "atoms_in_the_cell": {"Ge": 22, "S": 15, "Se": 63}, "density_g_per_cm3": 3.863, "youngs_modulus_gpa": 11.795, "mean_coordination": 2.44, "mean_bond_length_angstrom": 2.34, "formation_energy_ev_per_atom": -0.125, "static_dielectric_constant": 7.889, "refractive_index": 2.383, "tauc_gap_ev": 1.895, "bulk_modulus_gpa": 9.443, "shear_modulus_gpa": 4.565, "electronic_dielectric_constant": 6.071, "hse06_gap_between_levels_at_gamma_ev": 1.952, "failures": [], "structure_from_the_learned_potential": {"cubic_cell_side_angstrom": 14.437, "positions_angstrom": {"Ge": [[1.917, 12.218, 0.013], [8.162, 7.21, 1.683], [13.048, 2.397, 12.987], [4.524, 0.515, 6.218], [7.573, 6.433, 9.317], [3.292, 0.848, 9.316], [0.281, 3.22, 9.804], [3.355, 11.724, 11.096], [3.051, 1.634, 3.462], [9.812, 8.927, 7.932], [11.964, 6.749, 10.305], [6.941, 0.491, 13.871], [10.226, 0.282, 12.943], [0.318, 0.816, 1.359], [10.535, 5.099, 3.665], [11.287, 11.794, 6.367], [13.322, 6.172, 4.276], [5.303, 9.164, 9.839], [6.163, 4.884, 14.207], [1.762, 6.464, 5.195], [4.59, 6.785, 7.247], [13.35, 13.317, 13.287]], "S": [[8.771, 2.325, 4.7], [0.845, 1.157, 3.491], [2.411, 6.285, 7.329], [13.368, 11.307, 8.983], [14.051, 6.728, 9.435], [4.123, 14.212, 4.169], [3.175, 3.193, 5.056], [0.551, 4.701, 4.504], [6.25, 9.422, 3.644], [11.681, 8.793, 13.139], [11.662, 12.345, 8.532], [10.952, 2.286, 12.264], [0.405, 11.767, 12.834], [14.207, 0.671, 12.267], [2.564, 0.363, 7.27]], "Se": [[8.916, 4.861, 10.515], [12.179, 5.966, 2.191], [13.9, 4.883, 8.226], [7.216, 13.188, 2.783], [13.174, 13.476, 1.222], [11.82, 6.614, 12.698], [13.729, 1.17, 9.163], [6.301, 3.492, 12.253], [5.374, 6.053, 5.141], [2.821, 9.853, 2.895], [10.584, 2.712, 3.525], [6.323, 12.92, 0.647], [8.294, 10.714, 8.441], [6.056, 8.315, 1.647], [8.235, 1.908, 0.841], [11.341, 12.727, 12.278], [13.191, 9.038, 0.275], [11.508, 5.785, 5.728], [8.287, 5.845, 3.637], [8.163, 14.415, 11.889], [0.406, 11.627, 5.796], [10.027, 8.665, 1.911], [14.023, 4.205, 11.85], [8.36, 5.827, 14.194], [2.275, 0.173, 0.156], [5.523, 5.329, 8.86], [12.987, 1.786, 7.012], [0.116, 8.127, 4.734], [3.838, 11.311, 13.429], [0.555, 12.449, 7.985], [2.942, 6.293, 0.667], [6.105, 13.824, 7.533], [5.676, 0.848, 9.363], [3.653, 6.989, 3.866], [3.333, 8.29, 10.858], [10.948, 8.884, 10.001], [0.733, 8.765, 13.5], [5.164, 2.776, 5.915], [9.274, 2.827, 6.803], [12.926, 12.678, 4.894], [2.68, 3.055, 9.991], [1.145, 6.447, 13.659], [13.624, 2.834, 0.817], [5.575, 11.474, 10.339], [9.974, 0.311, 0.845], [4.964, 11.106, 3.314], [10.73, 1.127, 7.411], [1.348, 11.524, 2.246], [2.061, 10.052, 9.982], [9.263, 12.991, 5.885], [9.36, 10.66, 0.902], [2.268, 13.812, 10.881], [5.076, 9.082, 7.478], [5.067, 1.596, 12.826], [7.193, 8.179, 10.871], [4.775, 6.751, 13.676], [8.557, 7.031, 7.249], [7.779, 11.181, 6.217], [9.296, 11.933, 2.873], [4.013, 2.223, 1.351], [11.154, 9.449, 6.039], [10.935, 4.842, 9.321], [5.698, 3.894, 1.905]]}}, "structure_relaxed_by_dft": {"cubic_cell_side_angstrom": 14.474, "positions_angstrom": {"Ge": [[1.93, 12.269, 0.038], [8.194, 7.259, 1.7], [13.06, 2.389, 13.005], [4.492, 0.575, 6.211], [7.608, 6.453, 9.302], [3.243, 0.863, 9.32], [0.245, 3.215, 9.853], [3.374, 11.741, 11.143], [3.062, 1.624, 3.404], [9.853, 8.937, 7.936], [11.997, 6.741, 10.331], [6.968, 0.464, 13.986], [10.254, 0.287, 12.986], [0.298, 0.848, 1.361], [10.555, 5.11, 3.644], [11.282, 11.836, 6.368], [13.37, 6.169, 4.273], [5.316, 9.168, 9.867], [6.204, 4.901, 14.226], [1.783, 6.448, 5.23], [4.609, 6.813, 7.265], [13.38, 13.343, 13.337]], "S": [[8.816, 2.328, 4.672], [0.827, 1.199, 3.49], [2.433, 6.255, 7.363], [13.434, 11.368, 8.956], [14.108, 6.713, 9.487], [4.096, 14.239, 4.171], [3.262, 3.247, 4.947], [0.547, 4.685, 4.573], [6.28, 9.459, 3.716], [11.663, 8.748, 13.202], [11.717, 12.404, 8.517], [10.961, 2.299, 12.269], [0.414, 11.792, 12.892], [14.233, 0.66, 12.305], [2.497, 0.541, 7.247]], "Se": [[8.939, 4.872, 10.497], [12.229, 5.946, 2.181], [13.943, 4.88, 8.257], [7.297, 13.233, 2.903], [13.211, 13.525, 1.233], [11.763, 6.577, 12.714], [13.748, 1.164, 9.16], [6.415, 3.482, 12.286], [5.41, 6.124, 5.148], [2.759, 9.905, 3.027], [10.638, 2.733, 3.498], [6.381, 12.931, 0.807], [8.326, 10.696, 8.481], [6.094, 8.355, 1.719], [8.266, 1.906, 0.881], [11.363, 12.75, 12.336], [13.227, 8.995, 0.255], [11.529, 5.817, 5.707], [8.297, 5.807, 3.611], [8.175, 14.427, 11.972], [0.321, 11.662, 5.731], [10.037, 8.716, 2.039], [14.045, 4.222, 11.909], [8.391, 5.881, 14.239], [2.241, 0.215, 0.123], [5.557, 5.338, 8.852], [13.008, 1.771, 7.015], [0.145, 8.121, 4.739], [3.874, 11.408, 13.488], [0.56, 12.501, 7.894], [2.972, 6.301, 0.623], [5.989, 13.838, 7.574], [5.627, 0.892, 9.354], [3.658, 6.988, 3.878], [3.366, 8.293, 10.919], [10.997, 8.886, 10.01], [0.71, 8.752, 13.473], [5.218, 2.806, 5.86], [9.281, 2.82, 6.778], [12.862, 12.749, 4.861], [2.622, 3.007, 10.175], [1.177, 6.438, 13.638], [13.609, 2.843, 0.809], [5.602, 11.478, 10.397], [10.018, 0.308, 0.852], [4.923, 11.094, 3.378], [10.753, 1.102, 7.38], [1.415, 11.651, 2.31], [2.069, 10.052, 10.077], [9.256, 13.103, 6.04], [9.591, 10.772, 0.996], [2.202, 13.77, 10.794], [5.063, 9.121, 7.504], [5.123, 1.631, 12.875], [7.221, 8.183, 10.878], [4.829, 6.78, 13.696], [8.586, 7.046, 7.232], [7.81, 11.229, 6.268], [9.457, 12.05, 2.924], [4.05, 2.126, 1.265], [11.156, 9.497, 6.023], [10.966, 4.857, 9.292], [5.738, 3.834, 1.84]]}}, "run_times": ["melt and quench on a learned NEP in LAMMPS, and an anneal on PET-MAD-S 1.6, 6 runs (100 atoms): 1,130 to 1,175 s each on 4 vCPUs (AMD EPYC).", "r²SCAN+rVV10 relaxation in VASP, 6 runs (100 atoms): 363 to 591 s each on 16 vCPUs (AMD EPYC, Intel Xeon).", "r²SCAN response to a field in VASP, 4 runs (100 atoms): 977 to 5,032 s each on 16 vCPUs (AMD EPYC, Intel Xeon).", "r²SCAN+rVV10 force constants in VASP, 4 runs (100 atoms): 778 to 1,105 s each on 16 vCPUs (AMD EPYC).", "r²SCAN+rVV10 elastic constants in VASP, 6 runs (100 atoms): 932 to 3,143 s each on 16 vCPUs (AMD EPYC, Intel Xeon).", "HSE06 levels in VASP, 4 runs (100 atoms): 205 to 420 s each on 16 vCPUs (AMD EPYC, Intel Xeon).", "r²SCAN optical spectrum in VASP, 4 runs (100 atoms): 517 to 1,220 s each on 16 vCPUs (AMD EPYC)."]}